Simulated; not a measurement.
{"formula": "Pd2CuGa", "space_group": "Fm-3m", "property": "plasma frequency and Fermi velocity", "method": {"name": "r²SCAN", "program": "The DFT code and BoltzTraP2 26.3.1", "known_error": "In our tests on 28 metals, its plasma frequencies missed the measured ones by 13% in the median and were mostly too high, most of all in the magnets Fe and FeSn, at 1.7 and 2.6 times the measured."}, "notes": ["BoltzTraP2 interpolated the bands from 145 irreducible k-points. The sums over the Fermi surface are at 300 K, without spin–orbit coupling. The plasma frequency is Drude's, unscreened. All electrons are taken to have one mean free path λ, which isn't calculated. Correlations that make electrons heavier are left out."], "caution": "The crystal's structure or ground state is in some doubt; see the notes after the results.", "structure": {"cell": {"a": 6.029}, "sites": [["Pd", "8c", 0.25, 0.25, 0.25], ["Cu", "4a", 0, 0, 0], ["Ga", "4b", 0.5, 0.5, 0.5]], "relaxed_in": "r²SCAN", "starting_structure": "a calculated one from the Alexandria database"}, "values": {"plasma_frequency_eV": 7.17, "rms_fermi_velocity_1e5_m_per_s": 8.24, "resistivity_times_mean_free_path_1e-16_ohm_m2": 8.17}, "ground_state": {"method": "r²SCAN", "program": "dft", "energy_above_hull_meV_per_atom": 16, "magnetic_order": "none"}, "notes_on_the_results": {"notes": ["On their own k-mesh, these sums have 0.40 states per eV and atom at the Fermi level.", "The remaining notes are on the crystal's structure and ground state.", "The crystal lies 16 meV per atom above another structure of this formula, one from OQMD in space group I4/mmm."]}, "run_times": {"this_property": ["r²SCAN single point with band energies, 3 runs (4 atoms, 9×9×9 k-mesh): from 7 s (bands at 56 k-points) to 11 s (bands at 320 k-points) on 4 vCPUs (Intel Xeon), summing to 28 s.", "BoltzTraP2, band interpolation and Boltzmann transport, 2 runs (4 atoms, 3 bands): 9 s (56 irreducible k-points) and 9 s (145 irreducible k-points) on 4 vCPUs (AMD EPYC).", "Together these used 3.1 vCPU-minutes."]}}